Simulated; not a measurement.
{"formula": "MgZn7O8", "space_group": "Cm", "property": "point defect", "of": {"defect": "interstitial Mg"}, "method": {"name": "r²SCAN supercell at one k-point, searched from several starting structures in PBEsol, corrected for its size, and set against HSE06's band edges", "program": "VASP 6.6.1, with our DFT code for the band edges and the permittivity, and pydefect 0.10.1 for the correction", "known_error": "This sort of defect wasn't checked systematically, but donors' levels deeper than 0.1 eV were 0.4 eV from measured ones on average, and anion vacancies' 0.6 eV; formation energies were 0.5 eV off for Schottky and Frenkel pairs, nearly all in halides, and a like calculation of neutral oxygen vacancies was 0.8 eV off."}, "notes": ["Charges from +2 to 0 were calculated, in a supercell of 64 atoms whose images lie 10.0 Å apart. There, at one mean-value k-point, away from Γ, VASP relaxed five defect structures with PBEsol, and then, with r²SCAN, the best at each charge that the defect held. A relaxation stops, often at its first step in the second functional, once it is predicted to gain under 4 meV more in the first or 8 meV in the second, and that gain is counted. One that runs out of steps may have up to 50 meV left. The size correction (after Kumagai and Oba) uses a static permittivity of 8.2 to 9.1 by axis.", "Only its likeliest places were calculated, so a lower one may have been missed. Only the nearest neighbours are listed, so longer bonds may be left out. HSE06 often makes so wide a gap too narrow, by a few tenths of an eV or, in the widest, by over 2 eV, so levels may lie further from one edge or both than is given, and one just inside the true gap may be missed. The edges' error also passes into the formation energies of charged states, and of those with a shallow or localised carrier.", "The remaining notes are on the crystal's structure and ground state.", "The gap of an oxide of Zn, Cd, In or tetravalent Sn in r²SCAN is often half the real one."], "caution": "Some of these results are doubtful; see the notes after them.", "structure": {"cell": {"a": 10.398, "b": 6.478, "c": 7.649, "beta": 132.82}, "sites": [["Mg", "2a", 0, 0, 0], ["Zn", "2a", 0.0854, 0, 0.6678], ["Zn", "2a", 0.5023, 0, 0.0019], ["Zn", "2a", 0.5832, 0, 0.6656], ["Zn", "4b", 0.2499, 0.2514, 0.4994], ["Zn", "4b", 0.3349, 0.2482, 0.167], ["O", "2a", 0.1894, 0, 0.9999], ["O", "2a", 0.2754, 0, 0.6672], ["O", "2a", 0.6926, 0, 0.0006], ["O", "2a", 0.775, 0, 0.6682], ["O", "4b", 0.0245, 0.2493, 0.166], ["O", "4b", 0.441, 0.2505, 0.5001]], "relaxed_in": "r²SCAN", "starting_structure": "an ordered model of a disordered alloy, made by putting other elements into a structure from the Materials Project or the Crystallography Open Database and relaxing it with the learned potential PET-OMat"}, "values": {"host_band_gap_eV": 2.82, "stable_charges": [2, 1, 0], "further_charges_may_be_stable": true, "transition_levels": [{"charges": "+2/+1", "above_valence_band_eV": 2.64, "below_conduction_band_eV": 0.18, "kind": "shallow donor"}, {"charges": "+1/0", "above_valence_band_eV": 2.77, "below_conduction_band_eV": 0.04, "kind": "shallow donor"}], "formation_energy_with_fermi_level_at_valence_band_top_eV": {"+2": -1.72, "+1": 0.92, "0": 3.69}, "formation_energy_with_fermi_level_in_mid_gap_eV": 1.1, "growth_for_these_energies": {"favours_the_defect": "most", "chemical_potentials_from_elements_at_0_K_eV": {"Mg": -2.67}, "in_equilibrium_with": ["the phases into which the crystal would decompose, in its place", "elemental Zn", "solid MgO from the Materials Project"]}, "opposite_growth": {"chemical_potentials_from_elements_at_0_K_eV": {"Mg": -4.85}, "in_equilibrium_with": ["the phases into which the crystal would decompose, in its place", "O₂ gas at 1000 K and 1 bar", "solid ZnO from the Materials Project"], "adds_to_formation_energy_eV": 2.17}}, "ground_state": {"method": "r²SCAN", "program": "our DFT code", "energy_above_hull_meV_per_atom": 12, "magnetic_order": "none"}, "notes_on_the_results": {"notes": ["Aligned by the mean electrostatic potential, HSE06's valence-band top lies 0.92 eV below r²SCAN's, and its conduction-band bottom 0.36 eV above r²SCAN's, whose gap is 1.54 eV with the supercell's settings. Unless it is said below, a deep level stays put while those edges move, so its depth changes by that edge's shift.", "The level (+2/+1) is shallow: no deeper state of its electron was found by a search that began in PBEsol, and a hydrogen-like model with a calculated band mass of 0.23 free-electron masses binds it by roughly 0.18 eV. The level (+1/0) is shallow: no deeper state of its electron was found by a search that began in PBEsol, and a hydrogen-like model with a calculated band mass of 0.23 free-electron masses binds it by roughly 0.044 eV.", "At a charge of +2, it has 6 O at 2.01 to 2.23 Å, 2 Zn at 2.42 Å and 1 Mg at 2.44 Å.", "These energies put the crystal 12 meV per atom above its competing phases of other formulas, which is within the functional's error, so it is taken as level with them, which narrows the chemical potentials' range or fixes them. From its element at 0 K, whatever else that would form, it costs 2.67 eV less.", "No run was made at a negative charge, since the search stops where PBEsol shows no level of the defect's own for more electrons, so such a state isn't ruled out.", "O₂ is taken as no richer than at 1000 K and 1 bar, and all else is at 0 K. With the Fermi level less than 0.86 eV above the valence-band top its energy is below zero, so it would form until it had pushed the Fermi level back."]}, "run_times": {"this_property": ["Our DFT code, r²SCAN single point (16 atoms, 45 k-points): 9 s on 4 vCPUs (AMD EPYC 9R45).", "Our DFT code, HSE06 single point (16 atoms, 45 k-points): 49 s on 16 vCPUs (Intel Xeon 6975P-C).", "Our DFT code, r²SCAN single point with band energies (16 atoms, 100 k-points, bands at 4 k-points): 26 s on 4 vCPUs (Intel Xeon 6975P-C).", "Our DFT code, r²SCAN DFPT Γ-point phonons, permittivity and Born charges with their ground state (16 atoms, 96 k-points, 336-point k-mesh for the density and further k-points of its own for the field's response): 19 min on 4 vCPUs (Intel Xeon Platinum 8488C).", "pydefect, finite-size charge corrections, 4 runs: 2 to 3 s each on 4 vCPUs, summing to 9 s.", "Its runs, timed or not, include those on the perfect crystal, and any on an element, but not those behind its hull of competing phases."]}}